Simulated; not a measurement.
{"formula": "Ag3In", "space_group": "I4/mmm", "property": "optical response and colour of a metal", "method": {"name": "r²SCAN", "program": "dft", "known_error": "In our tests on 21 metals, its reflectance near 633 nm missed the measured one by 4 percentage points in the median, but by 19 to 28 in copper, TiN and AuAl₂, and in an earlier test by 38 in VN."}, "notes": ["The spectrum is that of independent particles, without local fields or spin–orbit coupling. The free electrons' damping isn't calculated, but taken as 0.1 eV. The transitions between bands are smeared by 0.1 eV, and their lifetimes, which would smooth peaks and dips, are left out.", "A reflectance is a flat surface's at normal incidence, and the colour is that of its mirror reflection in daylight. They and ε are means over polarisations. The film is free-standing and has that mean ε, and the sunlight is AM1.5G. The sphere is far smaller than the wavelength, and a value for a range is a mean over photon energy.", "r²SCAN puts the filled d bands of Ag too high, so any transitions from them begin too low, in a true metal by some tenths of an eV.", "The lowest plasmon is taken as the first energy at which ε₁ rises through zero with an ε₂ under 2, or under 5 if that zero is sharp."], "caution": "The crystal's structure or ground state is in some doubt; see the notes after the results.", "values": {"unscreened_plasma_energy_of_free_electrons_eV": 7.94, "least_unscreened_plasma_energy_over_polarisations_eV": 7.63, "polarisation_of_plasmon_and_onset": "none, as they are those of the mean ε", "lowest_plasmon_eV": null, "interband_onset_eV": null, "reflectance_percent": {"450 nm": 70, "550 nm": 78, "633 nm": 82, "650 nm": 83}, "permittivity_at_633_nm": {"ε1": -19, "ε2": 9.6}, "interband_ε2": {"0.5 eV": 77, "0.75 eV": 27, "1 eV": 15, "1.25 eV": 14, "1.5 eV": 9.9, "2 eV": 8.4, "3 eV": 5.6, "5 eV": 3.6}, "plasmonic_quality_−ε1/ε2_at_633_nm": 1.9, "colour_CIELAB": {"L*": 91, "a*": 1, "b*": 6, "C*": 6}, "sunlight_absorbed_by_an_opaque_piece_percent": 16, "daylight_through_a_10_nm_film_percent": 35, "width_of_hyperbolic_range_eV": 0.0, "absorption_of_a_small_sphere_in_water_um2_per_um3": {"400 to 700 nm": 19, "700 to 1350 nm": 1.8}, "mean_interband_ε2_from_800_to_2500_nm": 22}, "structure": {"cell": {"a": 4.19, "c": 16.713}, "sites": [["Ag", "4c", 0, 0.5, 0], ["Ag", "4d", 0, 0.5, 0.25], ["Ag", "4e", 0, 0, 0.1236], ["In", "4e", 0, 0, 0.374]], "relaxed_in": "r²SCAN", "starting_structure": "a calculated one from the Alexandria database"}, "ground_state": {"method": "r²SCAN", "program": "dft", "energy_above_hull_meV_per_atom": 10, "magnetic_order": "none"}, "notes_on_the_results": {"notes": ["The free electrons' plasma energy is 7.94 eV (8.1 across c and 7.6 along c). The mean ε₁ first rises through zero at 7.69 eV, but with an ε₂ of 2.2 that is too damped to count as a plasmon. With such a loss a zero counts only if its width is under a fifth of its energy, and this one's width is more than that energy. The mean ε has no plasmon up to 22 eV.", "The mean ε₂ of the transitions between bands is already over 1 at 0.3 eV, the lowest energy that is looked at, so no onset is given.", "At 633 nm, depending on the polarisation, it reflects 83% across c and 80% along c, a contrast of 4 points by the unrounded values.", "Between 0.5 and 5 eV, a small sphere of it in water absorbs with its most prominent peak at 4.48 eV, where its cross-section for each volume is 126 μm² per μm³ and ε is −2.3 + 3.3i. The sphere's plasmon needs ε₁ near −3.5 and a small ε₂.", "From 7.62 eV to 7.72 eV, ε₁ is negative for one polarisation and positive for another. But to count as hyperbolic it has to be larger in size than ε₂ in both, and no such range is 0.05 eV wide. Within that stretch it comes nearest at 7.67 eV, where ε is −0.03 + 2.2i across c and 0.02 + 2.2i along c.", "The remaining notes are on the crystal's structure and ground state.", "The crystal lies 10 meV per atom above another structure of this formula, one built by analogy with a form of Au₃In, in space group Pmmn."]}, "run_times": {"this_property": ["r²SCAN single point with independent-particle optics (8 atoms, 512 k-points, 116 bands, k·p interpolation between the k-points): 1.7 min on 4 vCPUs (Intel Xeon)."]}}